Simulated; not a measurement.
{"formula": "SnWO4", "space_group": "Pnna", "property": "quasiparticle band gap", "method": {"name": "G₀W₀ from r²SCAN, without phonons or spin–orbit coupling, but for the values that name the coupling", "program": "dft", "known_error": "In our tests on 47 oxides of early transition metals, G₀W₀ from r²SCAN was nearly always too wide: by 0.3 eV on average against ten band gaps, and by 1.2 against 37 edges of absorption. With Ti, V or Cr that is probably partly because our basis is incomplete."}, "notes": ["For the gap with spin–orbit coupling, each band edge is moved as the coupling moves it in r²SCAN.", "Excitons absorb light below this gap: by some tens of meV in a covalent semiconductor, by up to several tenths of an eV in an oxide, and by 1 to 4 eV where molecular ions or separate groups, such as NO₂⁻ or VO₄³⁻, hold them.", "The DFT code gives the quasiparticle levels, and our own scripts extrapolate them in plane waves and k-points and interpolate them onto a denser mesh of k-points.", "Coordinates of k are in the reciprocal axes of the conventional cell."], "values": {"band_gap_eV": 2.6, "gap_type": "indirect, but nearly direct", "valence_top_at": "near k = (0, 0, 0.24)", "conduction_bottom_at": "Γ", "least_direct_gap_eV": 2.63, "least_direct_gap_at": "near k = (0, 0.33, 0.14)", "numerical_error_eV": 0.06, "quasiparticle_weight_at_valence_top": 0.77, "quasiparticle_weight_at_conduction_bottom": 0.77, "gap_between_the_same_states_in_r²SCAN_eV": 1.54, "gap_between_the_same_states_with_bare_exchange_eV": 8.6, "band_gap_with_spin_orbit_eV": 2.52, "conduction_bottom_with_spin_orbit_at": "near k = (0, 0.5, 0.15)", "least_direct_gap_with_spin_orbit_eV": 2.54}, "measured": ["Measured: band gap 1.7 eV (α, approximate).", "Measured on SnWO4 (β, P213): band gap 2.7 eV (approximate).", "Measured: band gap 1.7 eV (α, orthorhombic).", "Measured on SnWO4 (β, P213): optical gap 2.91 eV (powder, microcubes)."], "structure": {"cell": {"a": 5.629, "b": 11.713, "c": 5.018}, "sites": [["Sn", "4c", 0.25, 0, 0.2132], ["W", "4d", 0.6616, 0.25, 0.25], ["O", "8e", 0.0965, 0.1049, 0.8988], ["O", "8e", 0.1311, 0.7036, 0.999]], "relaxed_in": "r²SCAN", "starting_structure": "a measured one from the Crystallography Open Database"}, "ground_state": {"method": "r²SCAN", "program": "dft", "energy_above_hull_meV_per_atom": 2, "band_gap_eV": 1.54, "band_gap_with_spin_orbit_eV": 1.47, "magnetic_order": "none"}, "notes_on_the_results": {"notes": ["At their nearest, the two edges' k-points lie 0.30 Å⁻¹ apart.", "Other k-points, in another valley or along a flat band, lie so near an edge in energy that whether the gap is direct is too close to tell. Taken at face value, the valence band is 0.03 eV lower at the zone-boundary point k = (0, 0.5, 0) than at a point near k = (0, 0, 0.24), and the conduction band is 0.02 eV higher at the zone-boundary point k = (0, 0.5, 0) than at Γ.", "On 18 k-points, with the screening and the empty bands cut off at 100 eV, G₀W₀'s gap is an unconverged 2.66 eV. Extrapolating the mesh, from 8 and 18 points, changes that by −0.03 eV. Extrapolating the basis, by runs with harder PAW files and cutoffs of up to 260 eV on a coarser mesh, and by a remainder that is fitted to higher cutoffs in small cells, changes it by −0.03 eV. An edge lies between the mesh's points, where the correction is interpolated. The numerical error is about ±0.06 eV, mostly from the basis."]}, "run_times": {"this_property": ["G₀W₀@r²SCAN quasiparticle energies with their ground state, 4 runs (24 atoms): from 20 s (2 k-points, 855 bands, 100 eV screening cutoff) to 82 s (2 k-points, 1,740 bands, 165 eV screening cutoff) on 4 vCPUs (AMD EPYC), summing to 3.1 min.", "G₀W₀@r²SCAN quasiparticle energies with their ground state, 2 runs (24 atoms): 26 s (18 k-points, 855 bands, 100 eV screening cutoff) and 69 s (2 k-points, 3,297 bands, 260 eV screening cutoff) on 16 vCPUs (AMD EPYC).", "r²SCAN single point with band energies, 2 runs (24 atoms, 24 k-points): 15 s (bands at 7 k-points) and 15 s (bands at 4 k-points) on 4 vCPUs (AMD EPYC).", "r²SCAN+SOC single point with band energies (24 atoms, 24 k-points, with a search for the band edges over many further k-points): 22 s on 16 vCPUs (AMD EPYC).", "Together these used 45 vCPU-minutes."]}}